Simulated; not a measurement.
{"formula": "Na3CoO4", "space_group": "Fmm2", "property": "relaxed structure and formation energy", "method": {"name": "r²SCAN+U (U = 2.3 eV on Co)", "program": "dft", "known_error": "On oxides and halides with a U in our tests, it missed measured formation enthalpies by 0.03 eV per atom and volumes by 1% on average. Its competing phases and elements may have used any of our builds. Put on one zero, their energies agreed within 0.13 meV per atom in nine of ten, but about one magnetic run in fifty ended in another state."}, "notes": ["A learned potential took the relaxation's first steps, and DFT finished it. No distortion of lower symmetry was looked for, except any that an order of spins or orbitals brings, so the crystal may be unstable against one.", "The hull is built from a list of measured and predicted phases of these elements, in the same method. Most of those were relaxed by a learned potential and then loosely by DFT, which in a few left the potential's cell as it was.", "The energies of the metals with a U, and of O₂, F₂ and Cl₂, each have a shift that is fitted to measured formation enthalpies.", "A label such as Na1 counts that element's sites, in the structure's order.", "The formation energy is relative to bcc Na, Co's fitted energy and O₂'s fitted energy.", "Its gap is called direct or indirect in the zone of the magnetic cell, which is twice as large as the crystal's primitive cell and folds its bands.", "In our tests on oxides, the gap in r²SCAN with a U missed measured ones by 0.5 eV on average, and was about as often too wide as too narrow.", "r²SCAN+U can choose the wrong magnetic order, or give one to a crystal that really has none."], "caution": "Some of these results are doubtful; see the notes after them.", "structure": {"cell": {"a": 6.877, "b": 8.777, "c": 6.696}, "sites": [["Na", "4a", 0, 0, 0], ["Na", "8b", 0.25, 0.25, 0.24], ["Co", "4a", 0, 0, 0.5529], ["O", "8c", 0, 0.1876, 0.4713], ["O", "8d", 0.2142, 0, 0.6927]], "relaxed_in": "r²SCAN+U (U = 2.3 eV on Co)", "before_relaxation": {"source": "a calculated one from the Alexandria database", "space_group": "I-42m", "cell": {"a": 5.446, "c": 7.865}, "sites": [["Na", "2a", 0, 0, 0], ["Na", "4d", 0, 0.5, 0.25], ["Co", "2b", 0, 0, 0.5], ["O", "8i", 0.2019, 0.2019, 0.4001]]}}, "values": {"formation_energy_eV_per_atom": -1.308, "energy_above_hull_meV_per_atom": 95, "band_gap_eV": 1.15, "gap_is_direct": false, "least_direct_gap_eV": 1.24, "density_g_per_cm3": 3.15, "volume_Å3_per_atom": 12.63, "magnetic_order": "antiferromagnetic", "kind_of_order_is_decided_in_this_method": true, "net_moment_μB_per_formula_unit": 0.0, "dimensions_of_bonding": 3, "is_polar": true, "nearest_neighbours_Å": {"Co–O": 1.74, "Na–O": 2.23}, "neighbours": {"Na1": "6 O (2 at 2.35, 2 at 2.53 and 2 at 2.75 Å) [NaO₆ octahedron, uneven bonds, angles 71 to 113°]", "Na2": "6 O (2 at 2.23, 2 at 2.38 and 2 at 2.55 Å)", "Co": "4 O at 1.74 Å [CoO₄, with angles of 100, 115 and 143°]", "O1": "1 Co at 1.74 Å and 5 Na (2 at 2.38, 2 at 2.55 and 1 at 2.75 Å)", "O2": "1 Co at 1.74 Å and 4 Na (2 at 2.23, 1 at 2.35 and 1 at 2.53 Å)"}, "shortest_distances_of_other_pairs_Å": {"Na–Co": 2.99, "Na–Na": 3.22}, "lowest_mixture_of_other_formulas": [{"formula": "Na4CoO4", "space_group": "P-1", "share_of_atoms": 0.562, "formation_energy_eV_per_atom": -1.494, "structure_is_by_analogy": true}, {"formula": "NaCoO2", "space_group": "R-3m", "share_of_atoms": 0.25, "formation_energy_eV_per_atom": -1.532, "structure_is_from": "the Materials Project"}, {"formula": "NaO2", "space_group": "Pnnm", "share_of_atoms": 0.188, "formation_energy_eV_per_atom": -0.954, "structure_is_from": "the Materials Project"}], "energy_above_that_mixture_meV_per_atom": 95}, "notes_on_the_results": {"notes": ["The crystal's relaxation began in space group I-42m with 8 atoms in the primitive cell, and didn't keep that symmetry.", "Through its 6 O, Na1 shares edges with 8 Na and 1 Co, and corners with 4 Na (Na–O–Na 159°) and 4 Co. Through its 6 O, Na2 shares edges with 8 Na and 2 Co, and corners with 6 Na (Na–O–Na 154 to 159°) and 2 Co. Through its 4 O, Co shares edges with 5 Na, and corners with 8 Na.", "Another structure of this formula, one built by analogy with a form of Na₃FeO₄, in space group P-1, lies 3 meV per atom below the crystal, which counts as a tie, and its volume is about 14% smaller.", "Occupations of the d shells' natural orbitals, out of 1 for each spin, with U = 2.3 eV on Co: Co, majority 0.99 × 4, 0.70 and minority 0.53, 0.48, 0.47, 0.39 × 2.", "The electrons with a U may settle in several states, and this is the lowest that a search found in this cell."]}, "run_times": {"relaxation_and_ground_state": ["The learned potential PET-OMat, first guess at the structure, which DFT may not use (8 atoms): 11 s on 4 vCPUs (AMD EPYC).", "r²SCAN+U single point, 34 runs: from 5 s (8 atoms, 75 k-points, light settings) to 49 s (8 atoms, 8×8×8 k-mesh, spin-polarised) on 4 vCPUs, summing to 11 min.", "r²SCAN+U single point, 10 runs (spin-polarised): from 5 s (16 atoms, 108 k-points, light settings) to 38 s (32 atoms, 128 k-points) on 16 vCPUs, summing to 2.5 min.", "r²SCAN+U search for the lowest filling of the orbitals, 3 runs (spin-polarised, light settings): from 14 s (16 atoms, 16 k-points) to 37 s (8 atoms, 3×3×3 k-mesh) on 4 vCPUs (Intel Xeon), summing to 78 s.", "r²SCAN+U relaxation, 5 runs (8 atoms): from 13 s (75 k-points, 2 steps) to 50 s (6×6×6 k-mesh, 9 steps) on 4 vCPUs (Intel Xeon), summing to 2.1 min.", "r²SCAN+U relaxation, 4 runs (spin-polarised): from 7 s (16 atoms, 48 k-points, 2 steps) to 25 s (16 atoms, 192 k-points, 5 steps) on 16 vCPUs, summing to 54 s.", "r²SCAN+U single point with band energies, 2 runs (16 atoms, 192 k-points, spin-polarised): 13 s (bands at 8 k-points) and 29 s (bands at 70 k-points) on 16 vCPUs (Intel Xeon).", "Together these used 2.0 vCPU-hours."]}}